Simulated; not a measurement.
{"property": "segregation of a dopant, solute or vacancy to a planar fault", "host": "Au", "host_structure": "fcc", "fault": "coherent twin boundary on (1 1 1)", "guest": "Co on a site of Au", "series": ["Guests on sites of Au at the coherent twin boundary on (1 1 1) in fcc Au"], "definition": "A segregation energy is that of the cell with the guest at a site, less that with it at the reference, 7.2 Å from the fault's middle. A negative one means that the fault binds the guest.", "method": "r²SCAN, with plane waves and PAW, in a fixed periodic cell of 168 sites, in which the faults lie 17 Å apart and the guest 10.1 Å from its images. The learned potential PET-MAD, which knows no charge, relaxed 12 starts, with the guest or its neighbours pushed off each site. r²SCAN relaxed every atom, from each ideal site, keeping each start's symmetry. The plane waves faded out smoothly about a cutoff of 510 eV, with Gaussian smearing of 0.2 eV, and energies are taken to zero width. It was relaxed on 4×4×1 k-points, and its energy is on 6×6×2. The DFT code's search for lower electronic states ran on each final structure, on the coarser mesh, and included magnetic ones. PBEsol and RPBE repeated the main sites as single points on r²SCAN's structures, at 390 and 390 eV. The structures were scaled by 0.990 for PBEsol and 1.018 for RPBE, which brings the pure host to that functional's own volume. There is no spin–orbit coupling, and no vibration or temperature. Neighbours are listed out to 3.56 Å, or to 1.22 times the nearest one's distance if that is more.", "known_errors": "No segregation energy has been checked directly. The changes that they imply in an intrinsic fault's energy missed their check against four measured alloys of Cu and Ag, with 5 to 10% of solute: all fell, as measured, but the median error was 75% (8 mJ/m²), and the three of Cu fell too far. Wider or longer cells, or denser k-meshes, moved the energies of ten substitutional solutes in nonmagnetic elemental metals by 0.005 eV (5%) on average, and at most by 0.02. Larger cells weren't tried in compounds. A search with three times the starts and no symmetry changed one of 13 cases drawn at random, none of them an interstitial, by over 0.01 eV. That was Ni in TiN, by 0.06, which can leave its site in several directions. A metal's expansion is an estimate, corrected by the finer mesh's stress and a guessed stiffness, and can differ by 0.05 Å from its relaxed structure's.", "doubts": ["Some of these results are doubtful; see the notes after them."], "segregation_energy_on_the_site_nearest_the_fault's_middle_eV": {"r2SCAN": 0.067, "PBEsol": 0.057, "RPBE": 0.05}, "agreement": "The methods agree on the sign. They span 0.017, or 29% of their mean size.", "lowest_site_near_the_fault": {"height_ang": -2.39, "segregation_energy_eV": {"r2SCAN": 0.012, "PBEsol": 0.036, "RPBE": 0.015}}, "sites": [{"height_ang": 0.0, "segregation_energy_eV": {"r2SCAN": 0.067, "PBEsol": 0.057, "RPBE": 0.05}, "r2SCAN": {"without_the_guest": {"stacking": "hexagonal", "neighbours_ang": "6 Au at 2.916, 6 Au at 2.927", "bader_charge_e": 0.0}, "neighbours_ang": "6 Au at 2.860, 6 Au at 2.870", "move_off_the_site_ang": 0.0, "bader_charge_e": 0.64, "moment_muB": 2.03}}, {"height_ang": -2.39, "segregation_energy_eV": {"r2SCAN": 0.012, "PBEsol": 0.036, "RPBE": 0.015}, "r2SCAN": {"without_the_guest": {"stacking": "cubic", "neighbours_ang": "9 Au at 2.916, 3 Au at 2.927", "bader_charge_e": 0.0}, "neighbours_ang": "3 Au at 2.862, 9 Au at 2.868", "move_off_the_site_ang": 0.0, "bader_charge_e": 0.66, "moment_muB": 2.06, "segregation_on_the_coarser_mesh_eV": 0.009}}, {"height_ang": -4.78, "segregation_energy_eV": {"r2SCAN": 0.0}, "r2SCAN": {"without_the_guest": {"stacking": "cubic", "neighbours_ang": "12 Au at 2.917", "bader_charge_e": 0.0}, "neighbours_ang": "6 Au at 2.861, 6 Au at 2.868", "move_off_the_site_ang": 0.0, "bader_charge_e": 0.66, "moment_muB": 2.06, "segregation_on_the_coarser_mesh_eV": -0.001}}, {"height_ang": -7.16, "role": "the reference", "stands_at_eV": 0.0, "r2SCAN": {"without_the_guest": {"stacking": "cubic", "neighbours_ang": "12 Au at 2.917", "bader_charge_e": 0.0}, "neighbours_ang": "6 Au at 2.861, 6 Au at 2.868", "move_off_the_site_ang": 0.0, "bader_charge_e": 0.65, "moment_muB": 2.06}}], "change_in_the_fault's_energy_for_each_percent_of_those_sites_mJ_per_m2": {"about": "It's an estimate for dilute guests spread at random, with no segregation. One part sums the energies on the 3 atomic planes of Au nearest the fault, and is uncertain by about 0.3, from the reference alone. The other is from the clean fault's energies in the DFT code under biaxial strains of ±2%, as each per cent changes the lattice by −0.081%, taken as alike along all axes.", "r2SCAN": 1.3, "its_parts": {"from_the_sites": 2.0, "from_the_lattice": -0.6}}, "relaxation_volume_at_the_reference_from_the_cell's_pressure_r2SCAN_ang3": -4.3, "clean_fault_r2SCAN": {"energy_mJ_per_m2": 15.0, "expansion_along_the_normal_ang": 0.02, "volume_for_each_site_ang3": 17.57}, "perfect_crystal_r2SCAN": {"space_group": "Fm-3m (225)", "unstrained_cell_to_which_the_indices_refer": {"a_ang": 4.124, "b_ang": 4.124, "c_ang": 4.124, "alpha": 90.0, "beta": 90.0, "gamma": 90.0}, "bulk_modulus_at_fixed_shape_and_sites_GPa": 154}, "structures_r2SCAN": {"about": "The atoms are those nearest the guest, in Å from it, with z along the fault's normal.", "cell_ang": [[8.749, -5.051, 0.0], [0.0, 10.103, 0.0], [0.0, 0.0, 33.4]], "at_a_height_of_0.0_ang": ["Co 0.000 0.000 0.000", "Au 1.424 2.481 0.000", "Au 2.860 -0.007 0.000", "Au -1.436 -2.473 0.000", "Au 1.436 -2.473 0.000", "Au -2.860 -0.007 0.000", "Au -1.424 2.481 0.000", "Au 1.432 0.827 -2.345", "Au 1.432 0.827 2.345", "Au 0.000 -1.653 -2.345", "Au 0.000 -1.653 2.345", "Au -1.432 0.827 -2.345", "Au -1.432 0.827 2.345", "Au -2.928 -1.691 -2.390", "Au -2.928 -1.691 2.390", "Au 2.928 -1.691 -2.390", "Au 2.928 -1.691 2.390", "Au 0.000 3.381 -2.390", "Au 0.000 3.381 2.390", "Au 2.907 3.363 -2.382", "Au 2.907 3.363 2.382", "Au 4.366 0.836 -2.382", "Au 4.366 0.836 2.382", "Au 4.367 2.521 0.000", "Au -1.459 -4.199 -2.382", "Au -1.459 -4.199 2.382", "Au 1.459 -4.199 -2.382", "Au 0.000 -5.043 0.000", "Au 1.459 -4.199 2.382", "Au -4.366 0.836 -2.382"], "at_the_reference": ["Co 0.000 0.000 0.000", "Au 1.433 0.827 -2.334", "Au -1.433 -0.827 2.335", "Au 1.433 -0.827 2.335", "Au 0.000 -1.654 -2.334", "Au 0.000 1.654 2.335", "Au -1.433 0.827 -2.334", "Au 1.434 2.484 0.000", "Au 2.868 0.000 0.000", "Au -1.434 -2.484 0.000", "Au 1.434 -2.484 0.000", "Au -2.868 0.000 0.000", "Au -1.434 2.484 0.000", "Au 2.924 1.688 2.379", "Au -2.924 -1.688 -2.379", "Au 0.000 -3.376 2.379", "Au 2.924 -1.688 -2.379", "Au -2.924 1.688 2.379", "Au 0.000 3.376 -2.379", "Au 1.457 0.841 4.746", "Au -1.457 -0.841 -4.746", "Au 0.000 -1.682 4.746", "Au 1.457 -0.841 -4.746", "Au -1.457 0.841 4.746", "Au 0.000 1.682 -4.746", "Au -4.367 -0.838 2.370", "Au 2.909 3.363 -2.370", "Au -2.909 -3.363 2.370", "Au 4.367 0.838 -2.370", "Au -1.458 -4.201 -2.370"]}, "notes_on_the_results": {"doubts": ["In r²SCAN the DFT code warned of lowered_symmetry.", "In RPBE the DFT code warned of lowered_symmetry."]}, "run_times": ["r²SCAN relaxation of the perfect crystal, in the DFT code (1 atoms): 12 s on 8 vCPUs (AMD EPYC).", "r²SCAN relaxation of a fault, with single points of it and of the perfect crystal, in the DFT code, in which at least one calculation stopped for want of memory (14 atoms): 429 s on 16 vCPUs (AMD EPYC).", "a search of a guest's sites and forms on the learned potential PET-MAD (168 atoms): 29 s on 16 vCPUs (Intel Xeon).", "r²SCAN runs of the wide cell without a guest, in the DFT code, 2 runs (168 atoms): 150 to 431 s each on 16 vCPUs (AMD EPYC, Intel Xeon 6975P-C).", "r²SCAN relaxation and single point of a guest at one site, in the DFT code, 2 runs (168 atoms): 86 to 131 s each on one H100.", "r²SCAN relaxation and single point of a guest at one site, in the DFT code, 2 runs (168 atoms): 2,817 to 4,594 s each on 32 vCPUs (Intel Xeon).", "PBEsol search for the perfect crystal's volume, in the DFT code (1 atoms): 5 s on 8 vCPUs (AMD EPYC).", "PBEsol single points on r²SCAN's structures, in the DFT code, 3 runs (168 atoms): 603 to 1,992 s each on 16 vCPUs (AMD EPYC, Intel Xeon, Intel Xeon 6975P-C).", "RPBE search for the perfect crystal's volume, in the DFT code (1 atoms): 5 s on 8 vCPUs (AMD EPYC).", "RPBE single points on r²SCAN's structures, in the DFT code, 2 runs (168 atoms): 959 to 1,319 s each on 16 vCPUs (AMD EPYC).", "RPBE single points on r²SCAN's structures, in the DFT code (168 atoms): 77 s on one H100."]}